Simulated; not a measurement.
{"formula": "La2MgZn4Al3", "space_group": "P-4m2", "property": "orbital make-up of the electronic states", "method": {"name": "r²SCAN, with Löwdin's projections of the states", "program": "our DFT code", "known_error": "In our tests on 61 crystals, our DFT code and VASP agreed within 0.05 eV on a centre and 1 point on a share nine times in ten, but another choice of orbitals often changes a share by 10 to 60% of itself, and typically moves a centre by 0.1 eV, or by 0.3 for an early metal's d and 0.7 for a metal's p."}, "notes": ["Our DFT code projects the states on free atoms' orbitals, made orthogonal by Löwdin's method, and our own script averages over energy, so counts and shares are approximate.", "A shell's centre is the mean energy of the middle 80% of its filled states, over all its element's atoms, and its marks are the means around their 10% and 90% points. Its count includes its share of the bonds, so a formally empty shell has one too.", "In our tests against measurement (in arXiv:1505.05245 and arXiv:2007.11150), r²SCAN put the d states of Zn and Cd 1.6 to 3.2 eV too high.", "Energies are from the Fermi level, and states are counted down to −12 eV, or −17 for La 5d, Zn 3d and Al 3p. A shell may have gaps between its marks, so its centre is a mean and needn't be a level. Weight in a distant band can pull a mark far out, and the centre too.", "Densities of states are of both spins, and are converged to about 5%, except beside narrow peaks and in dips. Those at the Fermi level are averaged over about 0.1 eV, so beside a steep edge they take in its tail.", "The rest of the states lies in shells that aren't named, such as most elements' outer s, or in no orbital, as between the atoms. Most metals' empty p shells aren't projected on, so their neighbours' counts and shares take in part of that weight.", "The d shell of La is wide enough to take in part of the neighbours' states, so its weight in the filled states and at the Fermi level can be too high.", "The f shell of La is empty in the free atom, so its count is mixed in from other states, and its weight in the filled states and at the Fermi level depends much on the projection."], "structure": {"cell": {"a": 4.371, "c": 10.799}, "sites": [["La", "2g", 0, 0.5, 0.2627], ["Mg", "1a", 0, 0, 0], ["Zn", "1c", 0.5, 0.5, 0.5], ["Zn", "1d", 0, 0, 0.5], ["Zn", "2g", 0, 0.5, 0.8592], ["Al", "1b", 0.5, 0.5, 0], ["Al", "2g", 0, 0.5, 0.6276]], "relaxed_in": "r²SCAN", "starting_structure": "a calculated one from the Alexandria database"}, "values": {"filled_shells": {"La 5d": {"electrons_per_atom": 2.6, "centre_eV": -1.83, "lower_mark_eV": -5.8, "upper_mark_eV": -0.3}, "La 4f": {"electrons_per_atom": 0.1, "centre_eV": -1.41, "lower_mark_eV": -4.5, "upper_mark_eV": -0.2}, "Zn 3d": {"electrons_per_atom": 9.9, "centre_eV": -7.39, "lower_mark_eV": -7.7, "upper_mark_eV": -7.2}, "Al 3p": {"electrons_per_atom": 2.9, "centre_eV": -2.27, "lower_mark_eV": -6.1, "upper_mark_eV": -0.6}}, "states_at_the_fermi_level_per_eV_per_atom": 0.36, "mean_states_per_eV_per_atom_in_ranges_from_the_fermi_level": {"−1.5 to 0 eV": 0.59, "−0.3 to 0 eV": 0.38, "0 to 0.3 eV": 0.35, "0 to 1.5 eV": 0.34}, "shares_at_the_fermi_level_percent": {"La 5d": 46, "Al 3p": 25, "La 4f": 4, "Zn 3d": 1, "the rest": 24}, "states_at_the_fermi_level_per_eV_per_atom_of_its_element": {"La 5d": 0.81, "La 4f": 0.072, "Zn 3d": 0.01, "Al 3p": 0.3}}, "ground_state": {"method": "r²SCAN", "program": "our DFT code", "energy_above_hull_meV_per_atom": 18, "magnetic_order": "none"}, "notes_on_the_results": {"notes": ["Within 1.5 eV of the Fermi level the density of states, per eV and atom and averaged over about 0.1 eV, is highest (0.80) at −0.55 eV. It stays above half of that from −1.63 to −0.23 eV, which reaches beyond those 1.5 eV. Within 1.5 eV of the Fermi level it is lowest (0.20) at +0.65 eV."]}, "run_times": {"this_property": ["Our DFT code, r²SCAN single point with density of states (10 atoms, 256 k-points, 1,350-point k-mesh for the density of states): 23 s on 16 vCPUs (AMD EPYC)."]}}